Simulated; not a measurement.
{"formula": "CsMgAsO4·6H2O", "space_group": "F-43m", "property": "point defect", "of": {"defect": "O vacancy", "site_is_one_of": [["O", "16e", 0.5961, 0.5961, 0.5961], ["O", "24g", 0.0462, 0.25, 0.25]]}, "method": {"name": "r²SCAN supercell at one k-point, searched from several starting structures in PBEsol, corrected for its size, and set against HSE06's band edges", "program": "VASP 6.6.1, with our DFT code for the band edges and the permittivity, and pydefect 0.10.1 for the correction", "known_error": "Seven anion vacancies' levels were 0.6 eV from measured ones on average; formation energies were 0.5 eV off for Schottky and Frenkel pairs, nearly all in halides, and a like calculation of neutral oxygen vacancies was 0.8 eV off."}, "notes": ["Charges from +2 to 0 were calculated, in a supercell of 100 atoms whose images lie 10.2 Å apart. There, at one mean-value k-point, away from Γ, VASP relaxed eight defect structures with PBEsol, and then, with r²SCAN, the best at each charge that the defect held. A relaxation stops, often at its first step in the second functional, once it is predicted to gain under 4 meV more in the first or 8 meV in the second, and that gain is counted. One that runs out of steps may have up to 50 meV left. The size correction (after Kumagai and Oba) uses a static permittivity of 17.1.", "The remaining notes are on the crystal's structure and ground state.", "The gap in r²SCAN is typically 20 to 30% too narrow, by our tests."], "caution": "Some of these results are doubtful; see the notes after them.", "values": {"stable_charges": null, "transition_levels": null, "formation_energy_with_fermi_level_at_valence_band_top_eV": null, "formation_energy_with_fermi_level_in_mid_gap_eV": null}, "structure": {"cell": {"a": 10.169}, "sites": [["Cs", "4a", 0, 0, 0], ["Mg", "4c", 0.25, 0.25, 0.25], ["H", "48h", 0.1938, 0.1938, 0.5102], ["As", "4b", 0.5, 0.5, 0.5], ["O", "16e", 0.5961, 0.5961, 0.5961], ["O", "24g", 0.0462, 0.25, 0.25]], "relaxed_in": "r²SCAN", "starting_structure": "a measured one from the Crystallography Open Database"}, "ground_state": {"method": "r²SCAN", "program": "our DFT code", "energy_above_hull_meV_per_atom": 0, "magnetic_order": "none"}, "notes_on_the_results": {"notes": ["The band edges are HSE06's, by our DFT code, 6.2 eV apart. Aligned by the mean electrostatic potential, HSE06's valence-band top lies 0.81 eV below r²SCAN's, and its conduction-band bottom 0.37 eV above r²SCAN's, whose gap is 4.98 eV with the supercell's settings. Unless it is said below, a deep level stays put while those edges move, so its depth changes by that edge's shift.", "The defect's levels aren't settled, since at a charge of +1 a run didn't finish or didn't settle.", "The study goes on without counting those runs of the defect, so none of the numbers below is settled. As the Fermi level rises through the gap, the defect's charge goes from +2 to 0. (+2/0) lies 3.11 eV above the valence-band top and 3.05 eV below the conduction-band bottom. It takes more than one electron at once (negative U), and there the charge +1 lies 1.35 eV higher.", "At a charge of +2, its 2 nearest H (at first 0.99 Å away) move about 0.5 Å outwards. At a charge of 0, its 2 nearest H (at first 0.99 Å away) move about 0.6 Å inwards.", "Formation energy, not settled: 1.92 eV with the Fermi level in mid-gap (−4.24 eV at the valence-band top and 1.97 eV at the conduction-band bottom), under the conditions of growth that favour the defect most, with a chemical potential, counted from the element at 0 K, of −1.81 eV for O, in equilibrium with H₂ gas at 1000 K and 1 bar, solid Cs₂HAsO₄·2H₂O from the Materials Project and solid Mg₂(AsO₄)(OH) (structure by analogy). Under the conditions that favour it least, it costs 0.71 eV more. Where the energy is below zero, the defect would form until it had moved the Fermi level.", "At a charge of +1 at least one starting structure didn't settle, or rearranged the whole cell, and is left out. It didn't settle on every site, so a lower one may have been missed. No run was made at a negative charge, since the search stops where PBEsol shows no level of the defect's own for more electrons, so such a state isn't ruled out."]}, "run_times": {"this_property": ["Our DFT code, r²SCAN single point, 2 runs (25 atoms): 9 s (4×4×4 k-mesh) and 13 s (6×6×6 k-mesh) on 4 vCPUs (AMD EPYC).", "Our DFT code, HSE06 single point with band energies (25 atoms, 3×3×3 k-mesh, bands at 1 k-point): 23 s on 16 vCPUs (AMD EPYC).", "Our DFT code, r²SCAN single point with band energies (25 atoms, 4×4×4 k-mesh, bands at 4 k-points): 10 s on 4 vCPUs (AMD EPYC).", "Our DFT code, r²SCAN DFPT Γ-point phonons, permittivity and Born charges with their ground state (25 atoms, 4×4×4 k-mesh, further k-points of its own for the field's response): 42 s on 16 vCPUs (Intel Xeon).", "pydefect, finite-size charge corrections, 7 runs: 2 to 3 s each on 4 vCPUs, summing to 17 s.", "Its runs, timed or not, include those on the perfect crystal, and any on an element, but not those behind its hull of competing phases."]}}